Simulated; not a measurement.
{"formula": "Fe3Rh4Cu", "space_group": "R-3m", "property": "magnetic moments under pressure", "method": {"name": "r²SCAN, from cells of slightly less and more volume with the shape and atoms relaxed, at 0 K", "program": "dft", "known_error": "In our tests of r²SCAN on three strongly magnetic metals, the net moment's fall with pressure was within 12% of the measured one in two of them, but three times too small in YFe₂, and in 29 crystals whose d ln m/d ln V was 1 or more, another meta-GGA found no magnetic order in half, and typically differed by a factor of two in the rest."}, "notes": ["The remaining notes are on the crystal's structure and ground state.", "r²SCAN can give a metal moments that are too large, or that the real one lacks, and can choose the wrong order."], "caution": "The crystal's structure or ground state is in some doubt; see the notes after the results.", "values": {"log_moment_slope_with_log_volume": 0.26, "hydrostatic_bulk_modulus_GPa": 216}, "structure": {"cell": {"a": 4.211, "c": 20.648}, "sites": [["Fe", "3a", 0, 0, 0], ["Fe", "6c", 0, 0, 0.2468], ["Rh", "6c", 0, 0, 0.1226], ["Rh", "6c", 0, 0, 0.3731], ["Cu", "3b", 0, 0, 0.5]], "relaxed_in": "r²SCAN", "starting_structure": "a guess, made by putting other elements into another crystal's structure, and relaxing or resizing it with learned potentials"}, "ground_state": {"method": "r²SCAN", "program": "dft", "energy_above_hull_meV_per_atom": 0, "magnetic_order": "ferromagnetic"}, "notes_on_the_results": {"notes": ["With 2% less and more volume (steps of 0.02 in ln V), and the shape and atoms relaxed, in the same magnetic order, the pressure changes by +4.54 and −4.11 GPa, which is a bulk modulus of 216 GPa. Each 1% of volume changes a by 0.33% and c by 0.34%.", "The integral of the spin density's size, which is 1.87 μB per atom, changes by −0.51% when squeezed and by +0.52% when stretched, so d ln m/d ln V is 0.26. The net moment changes by −0.033 and +0.036 μB per formula unit.", "The remaining notes are on the crystal's structure and ground state.", "The ground state leaves out spin–orbit coupling, which is strong on Rh, and can change or remove the moments, and with them the order and any gap."]}, "run_times": {"this_property": ["r²SCAN relaxation in a fixed cell, 5 runs (8 atoms, 864 k-points, spin-polarised): from 12 s (1 step) to 20 s (3 steps) on 16 vCPUs, summing to 80 s."]}}